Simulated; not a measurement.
{"formula": "MgFe2AsO4", "space_group": "C2/c", "property": "band gap", "method": {"name": "HSE06, without phonons or spin–orbit coupling", "program": "dft", "known_error": "In our tests on 44 magnetic insulators of 3d metals, HSE06 missed the measured gap, mostly an edge of absorption, by 0.7 eV on average, and was usually too wide."}, "notes": ["Those differ slightly, which adds to the error of any difference between the runs, and can by itself fail a check.", "HSE06 can hold up moments and open a false gap in a compound that is really a metal, as many with one d electron or a mixed valence are.", "Coordinates of k are in the reciprocal axes of the conventional cell.", "The remaining notes are on the crystal's structure and ground state.", "r²SCAN+U can choose the wrong magnetic order, or give one to a crystal that really has none."], "caution": "The crystal's structure or ground state is in some doubt; see the notes after the results.", "structure": {"cell": {"a": 8.174, "b": 8.754, "c": 6.127, "beta": 124.99}, "sites": [["Mg", "4c", 0.25, 0.25, 0], ["Fe", "4a", 0, 0, 0], ["Fe", "4d", 0.25, 0.25, 0.5], ["As", "4b", 0, 0.5, 0], ["O", "8f", 0.0179, 0.256, 0.5242], ["O", "8f", 0.2069, -0.0116, 0.3905]], "relaxed_in": "r²SCAN+U (U = 2.5 eV on Fe)", "starting_structure": "a calculated one from the Alexandria database"}, "values": {"band_gap_eV": 0.24, "gap_type": "direct", "valence_top_at": "zone-boundary point k = (1, 0, −0.5)", "conduction_bottom_at": "zone-boundary point k = (1, 0, −0.5)", "least_direct_gap_eV": 0.24, "sizes_of_the_largest_moments_within_atomic_spheres_μB": {"Fe": 3.37}}, "ground_state": {"method": "r²SCAN+U", "program": "dft", "energy_above_hull_meV_per_atom": 409, "band_gap_eV": 0.0, "magnetic_order": "antiferromagnetic"}, "notes_on_the_results": {"notes": ["The remaining notes are on the crystal's structure and ground state.", "The crystal comes out as a metal with its U, which suits insulators: a U favours moments, and an order of charges or orbitals that would open a gap can be missed."]}, "run_times": {"this_property": ["HSE06 single point with band energies, 2 runs (16 atoms, 80 k-points, spin-polarised): 2.0 min (bands at 5 k-points) and 2.6 min (bands at 6 k-points) on 16 vCPUs (AMD EPYC).", "PBEsol+U single point, 2 runs (16 atoms, 16 k-points, spin-polarised): 13 to 14 s each on 4 vCPUs (AMD EPYC).", "PBEsol+U search for the lowest filling of the orbitals (16 atoms, 16 k-points, spin-polarised, light settings): 18 s on 4 vCPUs (AMD EPYC).", "HSE06 single point with band energies (16 atoms, 80 k-points, bands at 7 k-points, spin-polarised): 9.3 min on 16 vCPUs (AMD EPYC).", "Together these used 3.8 vCPU-hours."]}}